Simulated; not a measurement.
{"formula": "CH3N5", "space_group": "P2_12_12_1", "property": "orbital make-up of the electronic states", "method": {"name": "r²SCAN+rVV10, with Löwdin's projections of the states", "program": "our DFT code", "known_error": "In our tests on 61 crystals, our DFT code and VASP agreed within 0.05 eV on a centre and 1 point on a share nine times in ten, but another choice of orbitals often changes a share by 10 to 60% of itself, and typically moves a centre by 0.1 eV, or by 0.3 for an early metal's d and 0.7 for a metal's p."}, "notes": ["Our DFT code projects the states on free atoms' orbitals, made orthogonal by Löwdin's method, and our own script averages over energy, so counts and shares are approximate.", "A shell's centre is the mean energy of the middle 80% of its filled states, over all its element's atoms, and its marks are the means around their 10% and 90% points. Its count includes its share of the bonds, so a formally empty shell has one too.", "Energies are from the valence-band top, and states are counted down to −12 eV. A shell may have gaps between its marks, so its centre is a mean and needn't be a level. Weight in a distant band can pull a mark far out, and the centre too.", "The shares of the highest filled and the lowest empty state are means over any states that are degenerate with them. Those within 0.3 eV can differ, since a flatter band nearby can outweigh that state.", "The rest of the states lies in shells that aren't named, such as most elements' outer s, or in no orbital, as between the atoms.", "The remaining notes are on the crystal's structure and ground state.", "In a crystal of molecules, the gap in r²SCAN+rVV10 was typically 35 to 45% narrower than by G₀W₀ in our tests."], "caution": "Some of these results are doubtful; see the notes after them.", "structure": {"cell": {"a": 3.487, "b": 5.07, "c": 17.748}, "sites": [["C", "4a", 0.1067, 0.1084, 0.3973], ["H", "4a", 0.155, 0.5021, 0.0052], ["H", "4a", -0.0504, 0.7407, 0.4339], ["H", "4a", 0.19, 0.1241, 0.8044], ["N", "4a", -0.0247, 0.9343, 0.4473], ["N", "4a", 0.1412, 0.7173, 0.7958], ["N", "4a", 0.2224, 0.5328, 0.8424], ["N", "4a", 0.2463, 0.9459, 0.829], ["N", "4a", 0.1216, 0.3703, 0.4066]], "relaxed_in": "r²SCAN+rVV10", "starting_structure": "a measured one from the Crystallography Open Database"}, "values": {"filled_shells": {"C 2p": {"electrons_per_atom": 2.0, "centre_eV": -6.67, "lower_mark_eV": -11.4, "upper_mark_eV": -2.4}, "H 1s": {"electrons_per_atom": 0.5, "centre_eV": -8.17, "lower_mark_eV": -11.2, "upper_mark_eV": -5.7}, "N 2p": {"electrons_per_atom": 3.6, "centre_eV": -4.92, "lower_mark_eV": -10.6, "upper_mark_eV": -0.8}}, "shares_within_0.3_eV_of_the_valence_band_top_percent": {"N 2p": 95, "C 2p": 3, "the rest": 2}, "shares_within_0.3_eV_of_the_conduction_band_bottom_percent": {"N 2p": 88, "C 2p": 3, "the rest": 8}, "shares_of_the_highest_filled_state_percent": {"N 2p": 95, "C 2p": 3, "the rest": 1}, "shares_of_the_lowest_empty_state_percent": {"N 2p": 87, "C 2p": 4, "the rest": 9}}, "ground_state": {"method": "r²SCAN+rVV10", "program": "our DFT code", "energy_above_hull_meV_per_atom": 214, "magnetic_order": "none"}, "notes_on_the_results": {"notes": ["What a shell has below the lowest energy that is counted, as in the 2s bands of N, O and F, is left out, so its count can be short. That limit may run through a band here, so the marks and centres of C 2p, H 1s and N 2p may depend on it.", "The remaining notes are on the crystal's structure and ground state.", "Its volume ends 7% smaller than in the measured structure from which it began. The calculation leaves out thermal and zero-point expansion."]}, "run_times": {"this_property": ["Our DFT code, r²SCAN+rVV10 single point with density of states (36 atoms, 105 k-points, 704-point k-mesh for the density of states): 74 s on 16 vCPUs (AMD EPYC)."]}}